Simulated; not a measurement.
{"material": "PdSn on InP(110)", "family": "metallic compounds on III–V and II–VI semiconductors", "design": {"semiconductor": "InP", "face": "(110)", "contact": "PdSn"}, "name": "PdSn on InP(110)", "semiconductor": "InP", "semiconductor_face": "(110)", "contact": "PdSn", "contact_structure": "relaxed from COD 9008938", "contact_space_group": "Pnma", "spin": "none, so any magnetic order is left out", "terminating_element": null, "segregated_element": null, "method": "Periodic cells of alternating semiconductor and contact, each with two interfaces and its own orientation of the contact, which takes the strain. The learned potential PET-MAD chose each cell's endings and arrangement. Our DFT code then relaxed all but the semiconductor's middle in r²SCAN (PAW, 480 eV). A barrier joins r²SCAN's Fermi level to the bulk's HSE06 band edges through the electrostatic potential in that middle, with spin–orbit coupling in the valence edge. It and the interface energy are means of the cell's two interfaces. The interface energy is against the bulk semiconductor and the strained contact, whose strain energy is the learned potential's, at the chemical potentials given, which are in the middle of any range that is left free, and against the pure element for any added atoms. That with no reservoir has each cell at the potentials that favour it least, of those that the two crystals allow. A relaxation has settled once its forces are under 0.12 eV/Å and the next step promises under 0.03 eV, or once they are under 0.35 eV/Å and two steps have gained under 0.03 eV.", "check_against_measurements": {"summary": "This method failed its comparison with measurements on such contacts. Against 47 published barriers of cleanly laid contacts on III–V crystals, nearly all pure metals and two on an antimony-covered face, it was 0.30 eV off (root mean square), and 0.19 eV too low on average. The difference between two contacts on one crystal was 0.22 eV off, which is worse than the 0.17 eV of predicting none, though the difference between two semiconductors under one metal did beat that. These compounds, the ordered alloys and interface energies are unchecked. So these values are this method's, and aren't known to be a real contact's.", "properties": {}}, "notes": ["every interface is clean and at 0 K; the search lets the outer 3 to 4 Å of each crystal mix, which for a reactive metal can take up most or all of the contact, as that may be only 11 Å thick", "the search is short and can miss the lowest arrangement, and the barriers have no image lowering or band bending", "the k-mesh is shifted to leave out the zone's centre, so states at a band's very edge aren't sampled; a negative barrier means that the Fermi level lies in the band, and its size is rough", "VASP supplied the band edges' small steps from the k-mesh to the true extrema, and the spin–orbit shift"], "electron_barrier_eV": 0.6, "hole_barrier_eV": 0.73, "hse06_band_gap_eV": 1.34, "interface_energy_J_per_m2": 0.68, "interface_energy_with_no_reservoir_J_per_m2": 0.79, "values_are": "means over the cells", "cells_without_a_result": 0, "barrier_standard_error_eV": 0.13, "barrier_standard_error_is": "from these cells' scatter", "chemical_potentials_against_the_elements_eV": {"In": -0.38, "P": -0.38, "Pd": -0.57, "Sn": -0.57}, "cells": [{"contact_face": "(001)", "contact_strains_percent": [6.3, -3.8], "area_angstrom2": 49.3, "formula": "In24P24Pd20Sn20", "electron_barrier_eV": 0.83, "hole_barrier_eV": 0.51, "interface_energy_J_per_m2": 0.55, "k_mesh": [4, 4, 1], "largest_force_eV_per_angstrom": 0.047, "relaxation_settled": true, "thickest_mixed_layer_angstrom": 0.0, "contact_atoms": 40, "contact_atoms_over_3.6_angstrom_from_the_semiconductors": 28, "structure_from_the_learned_potential": {"lattice_angstrom": [[4.174, 5.904, 0.0], [-4.174, 5.904, 0.0], [-2.12, 0.03, 41.368]], "species": ["Sn", "Sn", "Sn", "Sn", "Pd", "Pd", "Pd", "Pd", "Sn", "Sn", "In", "In", "P", "P", "P", "P", "In", "In", "In", "In", "P", "P", "In", "In", "P", "P", "In", "In", "P", "P", "In", "In", "P", "P", "In", "In", "P", "P", "In", "In", "P", "P", "In", "In", "P", "P", "P", "P", "In", "In", "In", "In", "P", "P", "P", "P", "In", "In", "Sn", "Sn", "Pd", "Pd", "Pd", "Pd", "Sn", "Sn", "Sn", "Sn", "Pd", "Pd", "Pd", "Pd", "Sn", "Sn", "Sn", "Sn", "Pd", "Pd", "Pd", "Pd", "Sn", "Sn", "Sn", "Sn", "Pd", "Pd", "Pd", "Pd"], "cartesian_positions_angstrom": [[0.017, 9.425, -16.604], [0.017, 3.522, -16.604], [-2.068, 5.82, -15.173], [2.107, 5.82, -15.173], [0.019, 7.522, -14.779], [0.019, 1.618, -14.779], [0.019, 10.401, -14.018], [0.019, 4.498, -14.018], [2.106, 8.763, -13.415], [-2.068, 8.762, -13.415], [0.011, 5.801, -11.679], [0.011, 11.705, -11.679], [2.1, 7.297, -11.343], [-2.074, 7.297, -11.342], [0.01, 4.44, -9.444], [0.011, 10.344, -9.443], [2.097, 2.972, -9.344], [2.096, 8.874, -9.344], [0.004, 11.796, -7.336], [0.004, 5.892, -7.337], [-2.082, 7.367, -7.281], [2.092, 7.367, -7.28], [-2.087, 8.855, -5.218], [-2.087, 2.952, -5.218], [0.0, 10.331, -5.218], [0.0, 4.428, -5.218], [-4.174, 5.904, -3.131], [0.0, 5.904, -3.131], [-2.087, 7.38, -3.131], [2.087, 7.38, -3.131], [-2.087, 8.855, -1.044], [-2.087, 2.952, -1.044], [0.0, 10.331, -1.044], [0.0, 4.428, -1.044], [-4.174, 5.904, 1.044], [0.0, 5.904, 1.044], [-2.087, 7.38, 1.044], [2.087, 7.38, 1.044], [-2.087, 8.855, 3.131], [-2.087, 2.952, 3.131], [0.0, 10.331, 3.131], [0.0, 4.428, 3.131], [-4.174, 5.904, 5.218], [0.0, 5.904, 5.218], [-2.087, 7.38, 5.218], [2.087, 7.38, 5.218], [-0.005, 10.318, 7.277], [-0.005, 4.415, 7.279], [2.081, 8.847, 7.333], [-2.094, 8.846, 7.333], [4.166, 5.923, 9.339], [-0.009, 5.924, 9.34], [2.08, 7.391, 9.436], [-2.096, 7.391, 9.437], [-0.012, 10.247, 11.334], [-0.012, 4.344, 11.334], [-2.102, 8.754, 11.666], [2.073, 8.754, 11.666], [-0.008, 5.818, 13.406], [-0.008, 11.722, 13.407], [-2.096, 7.461, 14.008], [2.079, 7.461, 14.008], [2.079, 4.592, 14.789], [-2.096, 4.592, 14.789], [-0.009, 2.885, 15.157], [-0.009, 8.789, 15.157], [-2.101, 6.507, 16.602], [2.073, 6.507, 16.602], [-0.012, 10.643, 17.151], [-0.012, 4.74, 17.151], [-0.014, 7.717, 17.855], [-0.014, 1.813, 17.855], [2.074, 3.557, 18.416], [-2.101, 3.557, 18.416], [4.162, 5.829, 19.743], [-0.012, 5.829, 19.743], [2.074, 7.575, 20.318], [-2.1, 7.575, 20.318], [2.075, 4.623, 21.035], [-2.099, 4.623, 21.035], [-0.013, 8.783, 21.609], [-0.013, 2.879, 21.609], [2.072, 6.503, 22.937], [-2.102, 6.503, 22.937], [-0.015, 10.667, 23.502], [-0.015, 4.763, 23.502], [-0.015, 7.696, 24.196], [-0.015, 1.792, 24.196]]}, "structure_relaxed_in_r2scan": {"lattice_angstrom": [[4.174, 5.904, 0.0], [-4.174, 5.904, 0.0], [-2.119, 0.013, 41.295]], "species": ["Sn", "Sn", "Sn", "Sn", "Pd", "Pd", "Pd", "Pd", "Sn", "Sn", "In", "In", "P", "P", "P", "P", "In", "In", "In", "In", "P", "P", "In", "In", "P", "P", "In", "In", "P", "P", "In", "In", "P", "P", "In", "In", "P", "P", "In", "In", "P", "P", "In", "In", "P", "P", "P", "P", "In", "In", "In", "In", "P", "P", "P", "P", "In", "In", "Sn", "Sn", "Pd", "Pd", "Pd", "Pd", "Sn", "Sn", "Sn", "Sn", "Pd", "Pd", "Pd", "Pd", "Sn", "Sn", "Sn", "Sn", "Pd", "Pd", "Pd", "Pd", "Sn", "Sn", "Sn", "Sn", "Pd", "Pd", "Pd", "Pd"], "cartesian_positions_angstrom": [[0.015, 9.426, -16.617], [0.015, 3.523, -16.617], [-2.073, 5.809, -15.2], [2.102, 5.809, -15.2], [0.015, 7.531, -14.759], [0.015, 1.627, -14.759], [0.014, 10.402, -14.041], [0.014, 4.498, -14.041], [2.102, 8.789, -13.411], [-2.073, 8.789, -13.411], [0.01, 5.784, -11.672], [0.01, 11.688, -11.672], [2.098, 7.303, -11.367], [-2.077, 7.303, -11.367], [0.007, 4.433, -9.435], [0.007, 10.337, -9.435], [2.094, 2.964, -9.336], [2.094, 8.868, -9.336], [0.004, 11.791, -7.328], [0.004, 5.888, -7.328], [-2.083, 7.365, -7.287], [2.091, 7.365, -7.287], [-2.087, 8.855, -5.218], [-2.087, 2.952, -5.218], [0.0, 10.331, -5.218], [0.0, 4.428, -5.218], [-4.174, 5.904, -3.131], [0.0, 5.904, -3.131], [-2.087, 7.38, -3.131], [2.087, 7.38, -3.131], [-2.087, 8.855, -1.044], [-2.087, 2.952, -1.044], [0.0, 10.331, -1.044], [0.0, 4.428, -1.044], [-4.174, 5.904, 1.044], [0.0, 5.904, 1.044], [-2.087, 7.38, 1.044], [2.087, 7.38, 1.044], [-2.087, 8.855, 3.131], [-2.087, 2.952, 3.131], [0.0, 10.331, 3.131], [0.0, 4.428, 3.131], [-4.174, 5.904, 5.218], [0.0, 5.904, 5.218], [-2.087, 7.38, 5.218], [2.087, 7.38, 5.218], [-0.004, 10.318, 7.288], [-0.004, 4.414, 7.288], [2.083, 8.84, 7.328], [-2.092, 8.84, 7.328], [4.167, 5.917, 9.338], [-0.008, 5.917, 9.338], [2.079, 7.386, 9.435], [-2.095, 7.386, 9.435], [-0.011, 10.259, 11.374], [-0.011, 4.356, 11.374], [-2.098, 8.738, 11.673], [2.077, 8.738, 11.672], [-0.012, 5.846, 13.416], [-0.012, 11.75, 13.416], [-2.1, 7.46, 14.048], [2.075, 7.46, 14.048], [2.075, 4.593, 14.773], [-2.1, 4.593, 14.773], [-0.013, 2.871, 15.21], [-0.013, 8.774, 15.21], [-2.103, 6.49, 16.629], [2.072, 6.49, 16.629], [-0.015, 10.649, 17.176], [-0.015, 4.746, 17.176], [-0.016, 7.722, 17.892], [-0.016, 1.819, 17.892], [2.072, 3.577, 18.42], [-2.102, 3.577, 18.42], [4.159, 5.821, 19.759], [-0.016, 5.821, 19.759], [2.072, 7.583, 20.288], [-2.103, 7.583, 20.288], [2.072, 4.631, 21.026], [-2.103, 4.631, 21.026], [-0.016, 8.772, 21.554], [-0.016, 2.868, 21.554], [2.07, 6.528, 22.893], [-2.104, 6.528, 22.893], [-0.017, 10.674, 23.419], [-0.017, 4.77, 23.419], [-0.017, 7.698, 24.135], [-0.017, 1.794, 24.134]]}}, {"contact_face": "(001)", "contact_strains_percent": [6.3, -3.8], "area_angstrom2": 73.9, "formula": "In34P33Pd25Sn23", "electron_barrier_eV": 0.36, "hole_barrier_eV": 0.97, "interface_energy_J_per_m2": 0.78, "rough_electron_barriers_at_the_semiconductors_upper_and_lower_faces_from_the_field_in_its_middle_eV": [0.44, 0.28], "k_mesh": [4, 4, 1], "largest_force_eV_per_angstrom": 0.083, "relaxation_settled": true, "thickest_mixed_layer_angstrom": 0.0, "contact_atoms": 48, "contact_atoms_over_3.6_angstrom_from_the_semiconductors": 27, "structure_from_the_learned_potential": {"lattice_angstrom": [[4.174, 5.904, 0.0], [-8.349, 5.904, 0.0], [-3.306, 1.448, 36.337]], "species": ["Sn", "Sn", "Sn", "Sn", "Sn", "Sn", "Pd", "Pd", "Pd", "Pd", "Pd", "Pd", "Sn", "Sn", "Sn", "P", "Pd", "In", "In", "P", "In", "In", "In", "P", "P", "In", "P", "P", "P", "In", "In", "In", "In", "In", "P", "P", "P", "In", "In", "In", "P", "P", "P", "In", "In", "In", "P", "P", "P", "In", "In", "In", "P", "P", "P", "In", "In", "In", "P", "P", "P", "In", "In", "In", "P", "P", "P", "In", "In", "P", "P", "P", "In", "P", "P", "In", "In", "In", "P", "In", "In", "P", "P", "Sn", "Sn", "Pd", "Pd", "Pd", "Pd", "Pd", "Pd", "Sn", "Sn", "Sn", "Sn", "Sn", "Sn", "Pd", "Pd", "Pd", "Pd", "Pd", "Pd", "Sn", "Sn", "Sn", "Sn", "Sn", "Sn", "Pd", "Pd", "Pd", "Pd", "Pd", "Pd"], "cartesian_positions_angstrom": [[-6.297, 5.307, -15.792], [-0.796, 7.243, -15.619], [0.684, 3.325, -15.613], [3.235, 6.454, -14.532], [-3.738, 8.45, -14.398], [-2.308, 4.405, -14.342], [-4.6, 5.852, -13.715], [0.872, 7.79, -13.536], [2.356, 3.981, -13.495], [-3.158, 10.985, -13.324], [-0.401, 2.82, -13.17], [-1.863, 6.761, -13.096], [-1.121, 9.36, -12.515], [-6.443, 7.488, -12.195], [0.25, 5.315, -12.159], [-1.89, 1.794, -11.592], [-3.74, 8.692, -11.654], [3.493, 5.473, -11.328], [-3.554, 6.094, -11.164], [0.072, 4.512, -9.548], [-6.361, 8.642, -9.488], [-2.18, 8.849, -9.439], [-2.032, 3.048, -9.392], [-4.196, 4.429, -9.365], [-4.321, 10.233, -9.167], [0.044, 5.881, -7.369], [-2.052, 7.368, -7.353], [-2.095, 1.529, -7.328], [-6.277, 7.347, -7.289], [-4.172, 5.918, -7.275], [4.137, 5.957, -7.224], [-2.087, 8.855, -5.218], [-6.262, 8.855, -5.218], [-2.087, 2.952, -5.218], [-4.174, 4.428, -5.218], [-4.174, 10.331, -5.218], [0.0, 4.428, -5.218], [-4.174, 5.904, -3.131], [-4.174, 11.807, -3.131], [0.0, 5.904, -3.131], [-2.087, 7.38, -3.131], [-6.262, 7.38, -3.131], [2.087, 7.38, -3.131], [-2.087, 8.855, -1.044], [-6.262, 8.855, -1.044], [-2.087, 2.952, -1.044], [-4.174, 4.428, -1.044], [-4.174, 10.331, -1.044], [0.0, 4.428, -1.044], [-4.174, 5.904, 1.044], [-8.349, 5.904, 1.044], [0.0, 5.904, 1.044], [-2.087, 7.38, 1.044], [-6.262, 7.38, 1.044], [2.087, 7.38, 1.044], [-2.087, 8.855, 3.131], [-6.262, 8.855, 3.131], [-2.087, 2.952, 3.131], [-4.174, 4.428, 3.131], [-4.174, 10.331, 3.131], [0.0, 4.428, 3.131], [-4.174, 5.904, 5.218], [-8.349, 5.904, 5.218], [0.0, 5.904, 5.218], [-2.087, 7.38, 5.218], [-6.262, 7.38, 5.218], [2.087, 7.38, 5.218], [-2.094, 8.876, 7.279], [-2.087, 2.962, 7.276], [-4.192, 10.314, 7.289], [-4.179, 4.431, 7.303], [0.007, 4.439, 7.328], [-6.277, 8.843, 7.364], [-2.13, 7.385, 9.322], [-2.055, 1.475, 9.338], [-4.172, 11.778, 9.373], [-4.204, 5.894, 9.413], [-0.06, 5.905, 9.436], [-6.289, 7.383, 9.514], [-1.657, 3.348, 11.054], [-2.039, 8.756, 11.471], [-4.098, 4.387, 11.531], [-4.047, 10.422, 11.539], [-6.555, 7.757, 12.132], [0.178, 5.665, 12.332], [2.481, 4.303, 13.001], [-4.411, 6.243, 13.018], [-3.324, 2.413, 13.048], [-0.282, 3.216, 13.439], [-7.406, 5.593, 13.487], [-1.717, 7.177, 13.648], [2.78, 6.765, 14.169], [-3.98, 8.634, 14.218], [-2.55, 4.689, 14.215], [-5.58, 5.979, 15.447], [1.384, 3.955, 15.483], [-0.042, 7.918, 15.575], [-2.312, 9.356, 16.152], [0.447, 1.427, 16.07], [-0.905, 5.376, 16.193], [-5.105, 8.34, 16.83], [1.842, 6.352, 16.803], [-3.711, 4.416, 16.777], [-4.183, 10.888, 17.416], [-1.375, 2.982, 17.392], [-2.815, 6.944, 17.412], [-1.293, 9.711, 18.713], [-6.859, 7.679, 18.71], [0.095, 5.752, 18.738], [-4.545, 6.309, 19.39], [2.418, 4.336, 19.333], [-3.164, 2.406, 19.274], [-7.334, 5.304, 20.037], [-0.37, 3.367, 19.973], [-1.825, 7.313, 19.968]]}, "structure_relaxed_in_r2scan": {"lattice_angstrom": [[4.174, 5.904, 0.0], [-8.349, 5.904, 0.0], [-3.323, 1.426, 36.349]], "species": ["Sn", "Sn", "Sn", "Sn", "Sn", "Sn", "Pd", "Pd", "Pd", "Pd", "Pd", "Pd", "Sn", "Sn", "Sn", "P", "Pd", "In", "In", "P", "In", "In", "In", "P", "P", "In", "P", "P", "P", "In", "In", "In", "In", "In", "P", "P", "P", "In", "In", "In", "P", "P", "P", "In", "In", "In", "P", "P", "P", "In", "In", "In", "P", "P", "P", "In", "In", "In", "P", "P", "P", "In", "In", "In", "P", "P", "P", "In", "In", "P", "P", "P", "In", "P", "P", "In", "In", "In", "P", "In", "In", "P", "P", "Sn", "Sn", "Pd", "Pd", "Pd", "Pd", "Pd", "Pd", "Sn", "Sn", "Sn", "Sn", "Sn", "Sn", "Pd", "Pd", "Pd", "Pd", "Pd", "Pd", "Sn", "Sn", "Sn", "Sn", "Sn", "Sn", "Pd", "Pd", "Pd", "Pd", "Pd", "Pd"], "cartesian_positions_angstrom": [[-6.288, 5.312, -15.824], [-0.734, 7.292, -15.611], [0.718, 3.314, -15.623], [3.214, 6.454, -14.534], [-3.718, 8.484, -14.459], [-2.317, 4.398, -14.368], [-4.611, 5.894, -13.747], [0.904, 7.722, -13.383], [2.364, 4.019, -13.452], [-3.143, 10.972, -13.353], [-0.393, 2.843, -13.192], [-1.891, 6.778, -13.144], [-1.079, 9.372, -12.574], [-6.432, 7.504, -12.241], [0.192, 5.298, -12.165], [-1.779, 1.796, -11.549], [-3.654, 8.672, -11.707], [3.552, 5.465, -11.312], [-3.61, 6.059, -11.22], [0.057, 4.54, -9.549], [-6.426, 8.61, -9.498], [-2.172, 8.831, -9.461], [-2.038, 3.064, -9.37], [-4.203, 4.439, -9.365], [-4.352, 10.165, -9.162], [0.036, 5.888, -7.363], [-2.063, 7.378, -7.338], [-2.093, 1.529, -7.322], [-6.296, 7.34, -7.28], [-4.175, 5.926, -7.271], [4.129, 5.929, -7.244], [-2.087, 8.855, -5.218], [-6.262, 8.855, -5.218], [-2.087, 2.952, -5.218], [-4.174, 4.428, -5.218], [-4.174, 10.331, -5.218], [0.0, 4.428, -5.218], [-4.174, 5.904, -3.131], [-4.174, 11.807, -3.131], [0.0, 5.904, -3.131], [-2.087, 7.38, -3.131], [-6.262, 7.38, -3.131], [2.087, 7.38, -3.131], [-2.087, 8.855, -1.044], [-6.262, 8.855, -1.044], [-2.087, 2.952, -1.044], [-4.174, 4.428, -1.044], [-4.174, 10.331, -1.044], [0.0, 4.428, -1.044], [-4.174, 5.904, 1.044], [-8.349, 5.904, 1.044], [0.0, 5.904, 1.044], [-2.087, 7.38, 1.044], [-6.262, 7.38, 1.044], [2.087, 7.38, 1.044], [-2.087, 8.855, 3.131], [-6.262, 8.855, 3.131], [-2.087, 2.952, 3.131], [-4.174, 4.428, 3.131], [-4.174, 10.331, 3.131], [0.0, 4.428, 3.131], [-4.174, 5.904, 5.218], [-8.349, 5.904, 5.218], [0.0, 5.904, 5.218], [-2.087, 7.38, 5.218], [-6.262, 7.38, 5.218], [2.087, 7.38, 5.218], [-2.085, 8.863, 7.288], [-2.064, 2.977, 7.27], [-4.176, 10.316, 7.286], [-4.173, 4.43, 7.302], [0.027, 4.452, 7.33], [-6.262, 8.843, 7.352], [-2.107, 7.37, 9.329], [-2.02, 1.492, 9.33], [-4.141, 11.78, 9.368], [-4.19, 5.896, 9.406], [-0.01, 5.919, 9.443], [-6.272, 7.398, 9.497], [-1.673, 3.246, 11.16], [-2.024, 8.729, 11.495], [-4.096, 4.365, 11.499], [-3.993, 10.434, 11.545], [-6.484, 7.809, 12.108], [0.194, 5.616, 12.319], [2.537, 4.33, 13.01], [-4.441, 6.188, 13.031], [-3.437, 2.397, 13.074], [-0.205, 3.175, 13.447], [-7.464, 5.734, 13.451], [-1.751, 7.113, 13.653], [2.706, 6.798, 14.189], [-3.952, 8.612, 14.218], [-2.561, 4.637, 14.223], [-5.619, 5.974, 15.46], [1.374, 3.98, 15.492], [-0.091, 7.895, 15.603], [-2.319, 9.354, 16.211], [0.424, 1.454, 16.028], [-0.956, 5.374, 16.213], [-5.106, 8.368, 16.782], [1.814, 6.34, 16.811], [-3.738, 4.391, 16.776], [-4.175, 10.921, 17.398], [-1.39, 2.979, 17.403], [-2.865, 6.933, 17.43], [-1.296, 9.709, 18.748], [-6.851, 7.693, 18.65], [0.074, 5.719, 18.741], [-4.542, 6.31, 19.439], [2.442, 4.331, 19.308], [-3.164, 2.379, 19.303], [-7.343, 5.36, 19.981], [-0.35, 3.336, 19.945], [-1.84, 7.274, 19.951]]}}, {"contact_face": "(111)", "contact_strains_percent": [0.0, -6.8], "area_angstrom2": 49.3, "formula": "In24P24Pd18Sn16", "electron_barrier_eV": 0.61, "hole_barrier_eV": 0.72, "interface_energy_J_per_m2": 0.69, "k_mesh": [4, 4, 1], "largest_force_eV_per_angstrom": 0.044, "relaxation_settled": true, "thickest_mixed_layer_angstrom": 0.0, "contact_atoms": 34, "contact_atoms_over_3.6_angstrom_from_the_semiconductors": 20, "structure_from_the_learned_potential": {"lattice_angstrom": [[4.174, 5.904, 0.0], [-4.174, 5.904, 0.0], [2.141, -0.509, 37.895]], "species": ["Sn", "Pd", "Pd", "Sn", "Sn", "Pd", "Sn", "Pd", "Sn", "Pd", "P", "In", "In", "P", "In", "P", "P", "In", "P", "In", "P", "In", "In", "In", "P", "P", "In", "In", "P", "P", "In", "In", "P", "P", "In", "In", "P", "P", "In", "In", "P", "P", "In", "In", "P", "P", "In", "In", "P", "P", "P", "In", "P", "In", "In", "In", "P", "P", "Pd", "Pd", "Pd", "Sn", "Pd", "Pd", "Sn", "Sn", "Sn", "Pd", "Pd", "Sn", "Pd", "Sn", "Sn", "Pd", "Sn", "Pd", "Pd", "Sn", "Pd", "Sn", "Sn", "Pd"], "cartesian_positions_angstrom": [[1.634, 7.48, -16.735], [0.075, 9.579, -15.816], [-2.694, 6.287, -15.585], [-0.067, 2.444, -14.747], [2.53, 5.196, -14.384], [-0.186, 5.132, -14.281], [-1.044, 7.714, -14.055], [1.617, 7.738, -13.983], [-2.72, 4.478, -13.542], [1.43, 3.362, -12.729], [2.102, 7.351, -11.614], [0.092, 5.747, -11.569], [-4.126, 5.917, -11.421], [-2.011, 7.424, -11.393], [2.084, 8.812, -9.485], [-0.015, 4.402, -9.396], [0.044, 10.343, -9.347], [2.122, 3.01, -9.336], [2.086, 7.383, -7.34], [-0.003, 5.903, -7.313], [-2.078, 7.387, -7.288], [4.183, 5.925, -7.281], [-2.087, 8.855, -5.218], [-2.087, 2.952, -5.218], [0.0, 10.331, -5.218], [0.0, 4.428, -5.218], [-4.174, 5.904, -3.131], [0.0, 5.904, -3.131], [-2.087, 7.38, -3.131], [2.087, 7.38, -3.131], [-2.087, 8.855, -1.044], [-2.087, 2.952, -1.044], [0.0, 10.331, -1.044], [0.0, 4.428, -1.044], [-4.174, 5.904, 1.044], [0.0, 5.904, 1.044], [-2.087, 7.38, 1.044], [2.087, 7.38, 1.044], [-2.087, 8.855, 3.131], [-2.087, 2.952, 3.131], [0.0, 10.331, 3.131], [0.0, 4.428, 3.131], [-4.174, 5.904, 5.218], [0.0, 5.904, 5.218], [-2.087, 7.38, 5.218], [2.087, 7.38, 5.218], [2.086, 2.987, 7.248], [2.089, 8.855, 7.317], [-0.001, 10.339, 7.328], [0.002, 4.434, 7.332], [-2.065, 7.322, 9.225], [4.147, 5.917, 9.421], [2.069, 7.4, 9.434], [0.012, 5.857, 9.485], [-2.129, 8.569, 11.398], [2.078, 8.828, 11.585], [0.085, 4.339, 11.658], [0.468, 10.978, 11.805], [0.738, 6.506, 12.339], [-1.962, 6.325, 12.932], [-0.207, 9.074, 13.174], [2.578, 5.326, 13.791], [-0.038, 4.48, 14.235], [2.274, 7.958, 14.282], [0.696, 1.907, 14.412], [-2.669, 4.549, 14.89], [-0.258, 7.117, 14.995], [-1.78, 9.324, 15.792], [3.778, 5.968, 16.198], [2.193, 8.068, 17.044], [-2.047, 4.88, 17.524], [0.589, 4.757, 17.209], [-2.931, 7.499, 17.683], [-0.308, 7.292, 17.782], [-0.379, 9.947, 18.135], [2.256, 6.129, 18.925], [-0.498, 2.956, 19.231], [-2.067, 5.046, 20.179], [-2.059, 7.737, 20.328], [0.576, 7.587, 20.462], [1.159, 4.371, 20.837], [-0.402, 10.167, 20.898]]}, "structure_relaxed_in_r2scan": {"lattice_angstrom": [[4.174, 5.904, 0.0], [-4.174, 5.904, 0.0], [2.146, -0.468, 37.964]], "species": ["Sn", "Pd", "Pd", "Sn", "Sn", "Pd", "Sn", "Pd", "Sn", "Pd", "P", "In", "In", "P", "In", "P", "P", "In", "P", "In", "P", "In", "In", "In", "P", "P", "In", "In", "P", "P", "In", "In", "P", "P", "In", "In", "P", "P", "In", "In", "P", "P", "In", "In", "P", "P", "In", "In", "P", "P", "P", "In", "P", "In", "In", "In", "P", "P", "Pd", "Pd", "Pd", "Sn", "Pd", "Pd", "Sn", "Sn", "Sn", "Pd", "Pd", "Sn", "Pd", "Sn", "Sn", "Pd", "Sn", "Pd", "Pd", "Sn", "Pd", "Sn", "Sn", "Pd"], "cartesian_positions_angstrom": [[1.639, 7.44, -16.785], [0.065, 9.525, -15.836], [-2.673, 6.28, -15.617], [-0.04, 2.468, -14.791], [2.542, 5.187, -14.384], [-0.185, 5.117, -14.285], [-1.043, 7.698, -14.051], [1.643, 7.725, -14.016], [-2.787, 4.466, -13.563], [1.435, 3.336, -12.722], [2.081, 7.368, -11.617], [0.091, 5.737, -11.573], [-4.137, 5.942, -11.409], [-2.006, 7.422, -11.36], [2.07, 8.815, -9.485], [-0.024, 4.399, -9.381], [0.037, 10.362, -9.34], [2.122, 3.019, -9.319], [2.083, 7.39, -7.34], [-0.002, 5.905, -7.311], [-2.078, 7.389, -7.283], [4.18, 5.93, -7.276], [-2.087, 8.855, -5.218], [-2.087, 2.952, -5.218], [0.0, 10.331, -5.218], [0.0, 4.428, -5.218], [-4.174, 5.904, -3.131], [0.0, 5.904, -3.131], [-2.087, 7.38, -3.131], [2.087, 7.38, -3.131], [-2.087, 8.855, -1.044], [-2.087, 2.952, -1.044], [0.0, 10.331, -1.044], [0.0, 4.428, -1.044], [-4.174, 5.904, 1.044], [0.0, 5.904, 1.044], [-2.087, 7.38, 1.044], [2.087, 7.38, 1.044], [-2.087, 8.855, 3.131], [-2.087, 2.952, 3.131], [0.0, 10.331, 3.131], [0.0, 4.428, 3.131], [-4.174, 5.904, 5.218], [0.0, 5.904, 5.218], [-2.087, 7.38, 5.218], [2.087, 7.38, 5.218], [2.096, 2.99, 7.238], [2.102, 8.866, 7.298], [0.009, 10.341, 7.319], [0.014, 4.441, 7.321], [-2.035, 7.316, 9.2], [4.167, 5.925, 9.405], [2.096, 7.41, 9.388], [0.054, 5.854, 9.47], [-2.144, 8.5, 11.412], [2.092, 8.794, 11.588], [0.093, 4.33, 11.617], [0.498, 10.996, 11.796], [0.747, 6.467, 12.363], [-1.962, 6.316, 12.974], [-0.173, 9.072, 13.158], [2.604, 5.312, 13.786], [-0.011, 4.485, 14.317], [2.246, 7.93, 14.353], [0.671, 1.91, 14.421], [-2.656, 4.549, 14.94], [-0.297, 7.115, 14.998], [-1.803, 9.308, 15.847], [3.743, 5.966, 16.244], [2.164, 8.085, 17.09], [-2.104, 4.865, 17.616], [0.543, 4.762, 17.224], [-2.947, 7.49, 17.707], [-0.321, 7.274, 17.822], [-0.447, 9.938, 18.164], [2.235, 6.149, 18.956], [-0.508, 2.962, 19.254], [-2.053, 5.064, 20.253], [-2.067, 7.768, 20.355], [0.573, 7.595, 20.506], [1.154, 4.39, 20.841], [-0.394, 10.177, 20.927]]}}], "notes_on_the_results": {"notes": ["the search could add or remove atoms at the chemical potentials given, as if from a reservoir, and the interface energy includes what that gained; had the two crystals been their only source, with pure elements left over, the same cells would give 0.79 J/m², or less if those elements reacted in turn"]}, "run_times": ["structure search with the learned potential PET-MAD, 5 runs (82 to 166 atoms): 409 to 944 s each on 16 vCPUs (AMD EPYC, Intel Xeon).", "r²SCAN relaxation in our DFT code, 3 runs (82 to 115 atoms): 71 to 97 s each on 16 vCPUs (AMD EPYC).", "r²SCAN single point in our DFT code (88 atoms): 345 s on 16 vCPUs (AMD EPYC).", "r²SCAN single point in our DFT code, 2 runs (82 to 115 atoms): 87 to 201 s each on 16 vCPUs (AMD EPYC)."]}